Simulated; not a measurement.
{"formula": "LiZnP", "space_group": "F-43m", "property": "relaxed structure and ground state", "method": {"name": "LAK", "program": "VASP 6.6.1", "in_general": "The crystal is relaxed with density functional theory in VASP, a plane-wave PAW code, using LAK, a meta-GGA functional, with spin. DFT starts from a learned potential's guess (PET-MAD or PET-OMat) where that lies near the starting structure, and from the starting structure too where the guess goes far. A few collinear magnetic orders are tried wherever a moment survives, and the relaxation keeps the starting symmetry unless such an order lowers it. All this is at 0 K, for perfectly ordered crystals, without zero-point energy, spin–orbit coupling, a Hubbard U or long-range dispersion forces. VASP gives the energies, forces and stresses, and our own optimiser moves the atoms and the cell, with the stress corrected for the finite cutoff."}, "values": {"volume_Å3_per_atom": 15.97, "density_g_per_cm3": 3.58, "formation_energy_eV_per_atom": -0.665, "band_gap_eV": 2.1, "least_direct_gap_eV": 2.59, "magnetic_order": "none"}, "structure": {"cell": {"a": 5.766}, "sites": [["Li", "4a", 0, 0, 0], ["Zn", "4b", 0.5, 0.5, 0.5], ["P", "4c", 0.25, 0.25, 0.25]], "relaxed_in": "LAK", "starting_structure": "a measured one from the Crystallography Open Database", "before_relaxation": {"space_group": "F-43m", "cell": {"a": 5.779}, "sites": [["Li", "4a", 0, 0, 0], ["Zn", "4b", 0.5, 0.5, 0.5], ["P", "4c", 0.25, 0.25, 0.25]]}}, "measured": ["Measured at an unlisted temperature: a = 5.779 Å (Monatshefte für Chemie 80, 734, 1949; COD 1538772). The relaxed volume is 0.7% smaller."], "notes_on_the_results": {"notes": ["Relaxed LiZnP: space group F-43m, 3 atoms in the primitive cell, 15.97 Å³ per atom, 3.58 g/cm³", "Neighbours: Li has 4 P at 2.50 Å and 6 Zn at 2.88 Å [LiP₄ tetrahedron]. Zn has 4 P at 2.50 Å and 6 Li at 2.88 Å [ZnP₄ tetrahedron]. P has 4 Zn at 2.50 Å and 4 Li at 2.50 Å [PZn₄Li₄ cube].", "Formation energy: −0.665 eV per atom, from bcc Li (space group Im-3m), hcp Zn (space group P6_3/mmc) and black P (space group Cmce; measured enthalpies start from red P or else from white P, which lies higher).", "Magnetism: no moments survive from a start with parallel spins.", "Band gap (LAK): 2.10 eV, indirect, from Γ to X. The least direct gap is 2.59 eV, at Γ."]}, "run_times": {"this_calculation": ["VASP, LAK single point, 2 runs (3 atoms): 39 s (5×5×5 k-mesh, spin-polarised, light settings) and 41 s (432 k-points) on 4 vCPUs (AMD EPYC).", "The learned potential PET-OMat, finite-difference Hessian to precondition DFT's relaxation (3 atoms): 10 s on 4 vCPUs (AMD EPYC).", "VASP, LAK relaxation (3 atoms, 5×5×5 k-mesh, 3 steps): 86 s on 4 vCPUs (AMD EPYC).", "VASP, LAK single point with band energies (3 atoms, 6×6×6 k-mesh, bands at 56 k-points): 2.0 min on 4 vCPUs (AMD EPYC).", "Together these used 20 vCPU-minutes."]}}